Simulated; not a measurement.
{"formula": "MgGe2O5", "space_group": "P-1", "property": "point defect", "of": {"defect": "N on O's site", "site": ["O", "2i", 0.408, 0.1965, 0.0045]}, "method": {"name": "HSE06 supercell at one k-point, with the atoms held where r²SCAN left them after a search in PBEsol, and corrected for its size", "program": "VASP 6.6.1, with our DFT code for the band gap and the permittivities, and pydefect 0.10.1 for the correction"}, "notes": ["Only the nearest neighbours are listed, so longer bonds may be left out.", "The remaining notes are on the crystal's structure and ground state.", "The gap in r²SCAN is typically 20 to 30% too narrow, by our tests."], "caution": "Some of these results are doubtful; see the notes after them.", "structure": {"cell": {"a": 5.081, "b": 5.491, "c": 6.727, "alpha": 105.87, "beta": 97.64, "gamma": 111.55}, "sites": [["Mg", "2i", 0.3628, 0.7321, 0.2604], ["Ge", "1a", 0, 0, 0], ["Ge", "1b", 0, 0, 0.5], ["Ge", "2i", 0.3083, 0.678, 0.7593], ["O", "2i", 0.0087, 0.356, 0.1507], ["O", "2i", 0.1215, 0.9542, 0.2504], ["O", "2i", 0.2847, 0.8559, 0.5776], ["O", "2i", 0.3122, 0.359, 0.6218], ["O", "2i", 0.408, 0.1965, 0.0045]], "relaxed_in": "r²SCAN", "starting_structure": "a guess, made by putting other elements into another crystal's structure, and relaxing or resizing it with learned potentials"}, "values": {"host_band_gap_eV": 4.66, "stable_charges": [3, 1, 0, -1], "further_charges_may_be_stable": true, "transition_levels": [{"charges": "+3/+1", "above_valence_band_eV": 0.96, "below_conduction_band_eV": 3.7}, {"charges": "+1/0", "above_valence_band_eV": 1.93, "below_conduction_band_eV": 2.73}, {"charges": "0/-1", "above_valence_band_eV": 2.46, "below_conduction_band_eV": 2.2}]}, "ground_state": {"method": "r²SCAN", "program": "our DFT code", "energy_above_hull_meV_per_atom": 33, "magnetic_order": "none"}, "notes_on_the_results": {"notes": ["Charges from +3 to −1 were calculated, in a supercell of 80 atoms whose images lie 9.6 Å apart. There, at one mean-value k-point, away from Γ, VASP relaxed 17 defect structures with PBEsol, and then, with r²SCAN, the best at each charge that the defect held. A relaxation stops, often at its first step in the second functional, once it is predicted to gain under 4 meV more in the first or 8 meV in the second, and that gain is counted. One that runs out of steps may have up to 50 meV left. The size correction (after Kumagai and Oba) uses a static permittivity of 10.5 to 12.9 by axis. Of three sites it is on the one that is lowest at a charge of −1, by 0.37 and 0.51 eV in PBEsol. Its other charges were started only there, and on another site its levels may differ. Of the five sites that O has, only three were calculated.", "VASP then ran HSE06 on five of the defect's structures and on the perfect cell, with the atoms held. Those are the states that were stable in r²SCAN or might become so, and the hybrid hasn't tested any other charge. The valence-band top is the perfect cell's highest level, moved by r²SCAN's step from its k-point to the true top, and the gap of 4.7 eV is HSE06's by our DFT code.", "As the Fermi level rises through the gap, the defect's charge goes from +3 to +1, then 0, then −1. (+3/+1) lies 0.96 eV above the valence-band top and 3.70 eV below the conduction-band bottom. It takes more than one electron at once, but there the charge +2 lies 0.01 eV higher, so near that a negative U isn't shown. (+1/0) lies 1.93 eV above the valence-band top and 2.73 eV below the conduction-band bottom. (0/−1) lies 2.46 eV above the valence-band top and 2.20 eV below the conduction-band bottom.", "Counting from the valence-band top, the study from r²SCAN's energies, in the same gap, has (+3/+2) at 0.74 eV; (+2/+1) at 0.98 eV; (+1/0) at 1.73 eV; (0/−1) at 2.54 eV.", "At a charge of −1, it has 3 Ge at 1.81 to 2.18 Å and 1 Mg at 2.21 Å, where O had 2 Ge at 1.77 to 1.95 Å and 1 Mg at 2.30 Å, and lies 0.3 Å off the site. At a charge of 0, with one unpaired electron and 73% of the atoms' spin on one N, it has 2 Ge at 1.85 to 1.98 Å and 1 Mg at 2.26 Å, where O had 2 Ge at 1.77 to 1.95 Å and 1 Mg at 2.30 Å. At a charge of +1, it has 1 O at 1.55 Å, 2 Ge at 1.85 to 2.09 Å and 1 Mg at 2.33 Å, where O had 2 Ge at 1.77 to 1.95 Å and 1 Mg at 2.30 Å, and lies 0.5 Å off the site. At a charge of +3, it has 2 O at 1.48 Å and 1 Ge at 1.92 Å, where O had 2 Ge at 1.77 to 1.95 Å and 1 Mg at 2.30 Å (of which 1 Mg is now 3.19 Å away and 1 Ge is now 2.17 Å away), and lies 0.9 Å off the site.", "At a charge of +3, HSE06 leaves a force of 1.1 eV/Å, net of any in the perfect cell, on an atom, so that state might gain up to some tenths of an eV by relaxing.", "In the study in r²SCAN, the last hole at a charge of +3 is bound hardly more deeply, if at all, than one that traps itself in the perfect crystal, which gains 0.91 eV with its self-interaction avoided. So it may belong or pass to the host, and that charge may not be stable. HSE06 often makes so wide a gap too narrow, by a few tenths of an eV or, in the widest, by over 2 eV, so levels may lie further from one edge or both than is given, and one just inside the true gap may be missed.", "The remaining notes are on the crystal's structure and ground state.", "Learned potentials relaxed some other structures of this formula and put them higher, and DFT didn't calculate them, so one may still be lower."], "on_the_method": {"known_error": "Only two deep acceptors' levels were checked, which were 0.06 and 0.13 eV deeper than measured."}}, "run_times": {"this_property": ["Our DFT code, r²SCAN single point (16 atoms, 60 k-points): 7 s on 4 vCPUs (AMD EPYC).", "Our DFT code, HSE06 single point with band energies (16 atoms, 48 k-points, bands at 1 k-point): 63 s on 16 vCPUs (AMD EPYC).", "Our DFT code, r²SCAN single point with band energies (16 atoms, 120 k-points, bands at 4 k-points): 7 s on 16 vCPUs (AMD EPYC).", "Our DFT code, r²SCAN DFPT Γ-point phonons, permittivity and Born charges with their ground state (16 atoms, 60 k-points, further k-points of its own for the field's response): 37 s on 16 vCPUs (AMD EPYC).", "pydefect, finite-size charge corrections, 22 runs: 2 to 3 s each on 4 vCPUs (AMD EPYC), summing to 49 s.", "Its runs, timed or not, include those on the perfect crystal, and the semilocal search for the defect's structures."]}}